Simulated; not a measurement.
{"formula": "Mn2CoPd", "space_group": "P4/mmm", "property": "plasma frequency and Fermi velocity", "method": {"name": "r²SCAN", "program": "The DFT code and BoltzTraP2 26.3.1", "known_error": "In our tests on 28 metals, its plasma frequencies missed the measured ones by 13% in the median and were mostly too high, most of all in the magnets Fe and FeSn, at 1.7 and 2.6 times the measured."}, "notes": ["BoltzTraP2 interpolated the bands from 2176 irreducible k-points. The sums over the Fermi surface are at 300 K, without spin–orbit coupling. The plasma frequency is Drude's, unscreened. All electrons are taken to have one mean free path λ, which isn't calculated. Correlations that make electrons heavier are left out.", "These are the figures of the magnetic order that is given, and can change much with that order.", "The remaining notes are on the crystal's structure and ground state.", "r²SCAN puts the magnetic metals Cr, Fe and Co too low in energy beside many of their compounds, so one that has been made can seem unstable, most of all where that element is among its competing phases.", "r²SCAN can give a metal moments that are too large, or that the real one lacks, and can choose the wrong order.", "r²SCAN's large moments on Mn made several metals' volumes over 5% too large in our tests."], "values": {"plasma_frequency_eV": 5.3, "rms_fermi_velocity_1e5_m_per_s": 7.17, "resistivity_times_mean_free_path_1e-16_ohm_m2": 13.4, "lowest_plasma_frequency_eV": 4.48, "highest_plasma_frequency_eV": 5.67, "resistivity_times_mean_free_path_along_best_axis_1e-16_ohm_m2": 11.7, "resistivity_times_mean_free_path_along_worst_axis_1e-16_ohm_m2": 18.9, "spin_polarisation_of_current_percent": 42}, "structure": {"cell": {"a": 2.957, "c": 6.12}, "sites": [["Mn", "2g", 0, 0, 0.2261], ["Co", "1c", 0.5, 0.5, 0], ["Pd", "1d", 0.5, 0.5, 0.5]], "relaxed_in": "r²SCAN", "starting_structure": "a calculated one from the Alexandria database"}, "ground_state": {"method": "r²SCAN", "program": "dft", "energy_above_hull_meV_per_atom": 61, "magnetic_order": "ferromagnetic"}, "notes_on_the_results": {"notes": ["The plasma frequency is 5.67 eV in the ab plane and 4.48 along c, with a root mean square of 5.30.", "The resistivity times λ is 11.7 × 10⁻¹⁶ Ω m² in the ab plane and 18.9 along c, with a harmonic mean of 13.4.", "The mean plasma frequency is 4.47 eV for the majority spin and 2.85 eV for the minority spin, which add in squares. In these sums the two spins have 0.16 and 0.12 states per eV and atom, with root-mean-square velocities of 7.88 and 6.00 × 10⁵ m/s. With one relaxation time, the current's spin polarisation is 42%, in favour of the majority spin."]}, "run_times": {"this_property": ["r²SCAN single point with band energies (4 atoms, 3,872 k-points, bands at 135 k-points, spin-polarised): 29 s on 4 vCPUs (AMD EPYC).", "r²SCAN single point with band energies, 9 runs (4 atoms, 3,872 k-points, spin-polarised): from 11 s (bands at 354 k-points) to 14 s (bands at 320 k-points) on 16 vCPUs (AMD EPYC), summing to 1.9 min.", "BoltzTraP2, band interpolation and Boltzmann transport, 4 runs (4 atoms, 10 bands): from 19 s (354 irreducible k-points) to 66 s (2,176 irreducible k-points) on 4 vCPUs (Intel Xeon), summing to 2.1 min.", "Together these used 42 vCPU-minutes."]}}